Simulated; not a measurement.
{"property": "capture of carriers at a defect's level", "host": "bixbyite In₂O₃", "formula": "In2O3", "space_group": "Ia-3", "defect": "C on a site of O next to a vacancy of O", "symbol": "C_O–v_O", "level": "(+3/+2)", "method": "Every value is calculated by DFT, and not measured, in our plane-wave PAW DFT code. Each is under its method's name: the screened hybrid HSE06; DD-r²SCAN, which is r²SCAN with a share of 1/ε∞ = 0.232 of unscreened exact exchange; the middle-range hybrid HISS; or plain r²SCAN, whose gap is too narrow. The cell has 160 sites, on r²SCAN's lattice, with one mean-value k-point and smooth cutoffs centred on 510 eV (HSE06 and HISS) and 540 eV (DD-r²SCAN and r²SCAN). Each charge's start came from a search of many sites, shapes and spins in r²SCAN and HSE06, on an earlier build. HSE06 relaxed those starts. To find two states that a downhill path joins, one charge's structure is then given the other charge and relaxed. Each method relaxed both states at those spins, and followed each along the line through the minima, with closed shells kept unpolarised. Lower electronic states were searched for at both minima's structures, and not at the other points. The points take a looser SCF tolerance than the default, which moved a test's energy by under 0.2 meV. Where the carrier leaves its orbital on the defect, the difference of the two curves is extended as a straight line. Levels have Kumagai and Oba's correction (Phys. Rev. B 89, 195205), and count from that method's own band edges. The ions beyond the cell are added, as a second vibration that a point charge displaces, to the relaxation energies, Huang–Rhys factors, light, barriers and cross-sections. Cross-sections follow Alkauskas, Yan and Van de Walle (Phys. Rev. B 90, 075202), on each method's anharmonic curves. All take HSE06's electron–phonon coupling with the bands within 26 meV of the edge, uncorrected for the cell's charge, and a point charge's Sommerfeld factor at HSE06's harmonic mean mass. That analysis is by our own code. There is no spin–orbit coupling, dispersion term, vibrational entropy or narrowing of the gap by vibrations.", "lab_check": {"result": "This kind missed most of the marks that were set before it was compared with measurements. Only its levels passed. The figures are HSE06's, mostly for Si, Ge and GaN, and no gate oxide or silicon nitride was checked.", "levels": "Passed in HSE06 and DD-r²SCAN, and missed in the other two. 55 of 57 were found, and missed by 0.13 eV on average (10% of the gap), and by up to 0.67. DD-r²SCAN's missed by 0.13, HISS's by 0.18 and r²SCAN's by 0.28. Differences within a host missed by 0.14 eV, which is 90% of their mean size, though those over 0.2 eV had the right sign in 93% of pairs. The only three in oxides (Ga₂O₃ and ZnO) were all about 0.4 eV too shallow (34 to 71% of their depth). HSE06's gaps of GaN and AlN are 8% too narrow, and the other hybrids' 5 to 16% too wide. Oxides' gaps may be further off.", "relaxation_energies": "Missed. 20 were too large by 0.17 eV on average (53% of the measured mean), as an offset and not a factor, and the other hybrids' were larger still. In GaN about 0.07 eV of that comes from how the measured ones are defined. Changes within a host were good to 28%, and those over 0.1 eV had the right sign in 96% of pairs. Ten phonon energies were 37% too low, largely as they leave out the ions beyond the cell.", "light": "Missed. All 16 energies were too low, by 0.45 eV on average (17%; DD-r²SCAN's missed by 12% and HISS's by 11%) and by up to 1.3 in ZnO, though changes over 0.2 eV within a host all had the right sign. Ten widths in GaN were within 11% on average, but their order was unreliable.", "cross_sections": "Missed badly. 30 of 44 got a value. The 16 that release under three times their relaxation energy were off by a median factor of 10, and by up to 10⁵. The other 14 were off by a median factor of about 6,000, and by up to 10¹⁰ or more, nearly all too low, as were all 7 at attractive centres.", "barriers": "Missed. The cross-sections' own had a value for only 11, which missed by 0.02 eV on average, or as much as their size. Of the 16 classical barriers on the curves, 8 were under 0.1 eV, and the rest were 0.12 to 2.3 eV. So a high barrier or a small cross-section here doesn't show that the real capture is slow."}, "known_error": "A random sample, of 69 levels of 25 defects, was repeated in HSE06 in a cell about twice as large, at one k-point. In gaps over 2 eV the levels moved by 0.3% of the gap on average, the relaxation energies by 1.5% of their mean and the barriers by 5% of theirs. In narrower gaps those were 1.3%, 7% and 27%, the last mostly in a few cases. Cross-sections typically moved under twofold, but at worst by over 10⁵ (in Ge). By the later, fuller set of those repeats, about one in nine distances between the minima, and one in seven Huang–Rhys factors, moved by 10% or more. Searching 26 crossings in all coordinates changed their barriers by about 20% of their mean, and lowered 5 by over 0.1 eV. In a small cell, VASP's HSE06 repeated 172 sums of the two relaxation energies to 0.3% of their mean in the wider gaps, and to 0.5% in the narrower. In one more it ended in another electronic state, and was 55% higher. A barrier that rests on an extended curve is rough. Searching 61 defects again, with three times the random moves, found a lower state at 7 of their 183 stable charges (4%).", "definitions": "Q is the mass-weighted distance along the straight line from the higher charge's minimum (x = 0) to the lower's (x = 1). A charge's relaxation energy is its energy at the other's structure above its own minimum. Its phonon energy is from the cell's curvature along Q about that minimum, and its Huang–Rhys factor counts the phonons in its relaxation. A barrier on the curves is the least classical energy at which the two states meet, with the carrier at its band's edge. Tunnelling or a crossing off the line can make a real activation energy far lower, and a repulsive centre's field adds to it. Marcus's is (released − λ)²/4λ, for the mean relaxation energy λ, where the two are within twofold. A capture is inverted if it releases more than the final charge's relaxation energy. Light's energies are vertical ones, between the level and that band's edge. They're given where they lie in the gap and both charges keep the carrier on the defect, and don't show that it glows. A width is at half height, for a Gaussian. It takes one vibration along the line for all those in the cell, and so is narrower than they would give wherever soft and stiff ones both take part. A cross-section is for direct capture by many phonons alone, into one final structure, and is the coefficient over √(3kT/m), with the density-of-states mass. It leaves out capture through excited or hydrogen-like states, other vibrations, Auger capture and light, so a real one can be far larger. The carrier is taken to be in its band, though many oxides trap holes by themselves. A host's atom between the sites, with an empty site beside it, has sometimes just swung aside by about 1 Å, with its bonds whole. A small v is a vacancy.", "notes_with_values_in_HSE06_unless_they_name_another_method": ["In this host HSE06 traps a hole with no defect, about 0.12 eV from its band's edge. So a defect binds one only by as much as its level is deeper than that.", "Some of these results are doubtful; see the notes after them."], "band_gap_eV": {"HSE06": 2.6, "DD-r²SCAN": 3.52, "HISS": 3.55, "r²SCAN": 1.67}, "level_above_valence_band_eV": {"HSE06": 1.81, "DD-r²SCAN": 2.37, "HISS": 2.37, "r²SCAN": 1.07}, "distance_between_the_minima_u½Å": {"HSE06": 3.35, "DD-r²SCAN": 3.37, "HISS": 3.89, "r²SCAN": 2.81}, "longest_move_of_an_atom_Å": {"HSE06": 0.3, "DD-r²SCAN": 0.3, "HISS": 0.37, "r²SCAN": 0.22}, "part_of_each_relaxation_energy_from_ions_beyond_the_cell_eV": 0.22, "states": [{"charge": 3, "net_spin_μB": 1, "structure_in_HSE06": "One C lies 0.80 Å from a 4-fold site of O, with 1 O at 1.40 Å and 3 In at 2.18 to 2.40 Å. A 4-fold site of O is empty, 2.60 Å from the C. Of the host's other atoms, these have drawn apart: In–O from 2.23 to 3.36 Å.", "relaxation_energy_eV": {"HSE06": 0.98, "DD-r²SCAN": 1.05, "HISS": 1.15, "r²SCAN": 0.83}, "phonon_energy_meV": {"HSE06": 21, "DD-r²SCAN": 22, "HISS": 20, "r²SCAN": 24}, "Huang_Rhys_factor": {"HSE06": 39.0, "DD-r²SCAN": 41.0, "HISS": 50.0, "r²SCAN": 29.0}}, {"charge": 2, "net_spin_μB": 0, "structure_in_HSE06": "One C lies 0.86 Å from a 4-fold site of O, with 1 O at 1.49 Å and 3 In at 2.14 to 2.21 Å. A 4-fold site of O is empty, 2.79 Å from the C. Of the host's other atoms, these have drawn apart: In–O from 2.23 to 3.20 Å.", "relaxation_energy_eV": {"HSE06": 0.97, "DD-r²SCAN": 1.07, "HISS": 1.23, "r²SCAN": 0.76}, "phonon_energy_meV": {"HSE06": 30, "DD-r²SCAN": 31, "HISS": 31, "r²SCAN": 29}, "Huang_Rhys_factor": {"HSE06": 28.0, "DD-r²SCAN": 30.0, "HISS": 35.0, "r²SCAN": 22.0}}], "electron_capture": {"reaction": "C_O–v_O(+3) + e⁻ → C_O–v_O(+2)", "centre": "attractive", "energy_released_eV": {"HSE06": 0.79, "DD-r²SCAN": 1.15, "HISS": 1.17, "r²SCAN": 0.6}, "barrier_rests_on_an_extended_curve_in": "DD-r²SCAN", "barrier_on_the_curves_eV": {"HSE06": 0.01, "DD-r²SCAN": 0.0, "HISS": 0.0, "r²SCAN": 0.01}, "Marcus's_barrier_eV": {"HSE06": 0.01, "DD-r²SCAN": 0.0, "HISS": 0.0, "r²SCAN": 0.01}, "emitted_light_eV": {"DD-r²SCAN": 0.08}, "absorbed_light_that_frees_the_carrier_eV": {"HSE06": 1.77, "DD-r²SCAN": 2.2, "HISS": 2.33, "r²SCAN": 1.43}, "doubts_on_the_cross_section": "A value over 2.0e-13 cm² passes what s-wave scattering allows at 300 K, so it only shows that the capture is very fast.", "direct_multiphonon_cross_section_at_300_K_cm²": {"HSE06": 1.8e-13, "DD-r²SCAN": 2.8e-13, "HISS": 3.3e-13, "r²SCAN": 1.3e-13}, "its_range_among_the_hybrids_in_decades": 0.3, "in_HSE06": {"coupling_eV_per_u½Å": 0.028, "coupling_taken_at": "C_O–v_O(+2)", "Sommerfeld_factor_at_300_K": 22.0, "coefficient_at_300_K_cm³_per_s": 4.5e-06, "cross_section_cm²": {"150 K": 4e-13, "450 K": 1.1e-13}, "its_activation_energy_near_300_K_eV": -0.03}}, "hole_capture": {"reaction": "C_O–v_O(+2) + h⁺ → C_O–v_O(+3)", "centre": "repulsive", "energy_released_eV": {"HSE06": 1.81, "DD-r²SCAN": 2.37, "HISS": 2.37, "r²SCAN": 1.07}, "barrier_rests_on_an_extended_curve_in": "HSE06, DD-r²SCAN, HISS and r²SCAN", "barrier_on_the_curves_eV": {"r²SCAN": 0.02}, "Marcus's_barrier_eV": {"HSE06": 0.18, "DD-r²SCAN": 0.41, "HISS": 0.29, "r²SCAN": 0.02}, "emitted_light_eV": {"HSE06": 0.83, "DD-r²SCAN": 1.32, "HISS": 1.22, "r²SCAN": 0.24}, "its_width_at_0_K_eV": {"HSE06": 0.43, "DD-r²SCAN": 0.44, "HISS": 0.45}, "absorbed_light_that_frees_the_carrier_eV": {"DD-r²SCAN": 3.44}, "doubts_on_the_cross_section": "A point charge overstates the repulsion of so heavy or weakly screened a carrier.", "direct_multiphonon_cross_section_at_300_K_cm²": {"HSE06": "under 1e-24", "DD-r²SCAN": "under 1e-24", "HISS": "under 1e-24"}, "in_HSE06": {"coupling_eV_per_u½Å": 0.0068, "coupling_taken_at": "C_O–v_O(+2)", "Sommerfeld_factor_at_300_K": 2.3e-10}}, "agreement_between_methods": {"the_level_lies": {"in the gap's upper half": "HSE06, DD-r²SCAN, HISS and r²SCAN"}, "the_lower_barrier_on_the_curves_is": {"the electron's": "HSE06, DD-r²SCAN and HISS", "neither, within 0.05 eV or both too high": "r²SCAN"}, "the_electron's_capture_is": {"not inverted": "HSE06, HISS and r²SCAN", "inverted": "DD-r²SCAN"}, "the_hole's_capture_is": {"inverted": "HSE06, DD-r²SCAN, HISS and r²SCAN"}, "range_of_λ_among_the_hybrids_as_percent_of_its_mean": 20}, "atoms_in_HSE06": {"orbital_that_takes_the_carrier": "By Löwdin's projections at x = 0.5 and one k-point, which can make like atoms differ, it has 38% on C1 (mostly p), 20% on O1 (mostly p), 7% on In4 (mostly p), 5% on In2 (mostly p) and 5% on In1 (mostly p), and 2% on the half of the atoms that is furthest from the defect.", "bonds_and_near_distances_that_change_most_Å_from_+3_to_+2": ["In4–C1 2.398 → 2.142", "In7–O1 2.514 → 2.263", "In6–O1 2.448 → 2.214", "In4–O1 2.205 → 2.437", "In2–In1 3.660 → 3.475", "C1–O1 1.396 → 1.488", "In8–O7 2.163 → 2.104", "In5–In1 3.733 → 3.678", "In2–In5 3.704 → 3.651"], "shortest_distances_between_a_vacancy's_neighbours_Å": ["In–In 3.66 → 3.47 (3.36 in the perfect crystal)", "In–In 3.67 → 3.68 (3.37 in the perfect crystal)", "In–In 3.70 → 3.65 (3.37 in the perfect crystal)", "In–In 3.73 → 3.68 (3.36 in the perfect crystal)", "In–In 4.28 → 4.25 (3.84 in the perfect crystal)", "In–In 4.28 → 4.26 (3.86 in the perfect crystal)"], "columns": "atom | place at x = 0, in Å from the defect's middle | move to x = 1, in Å | moments at x = 0 and 1, in μB | Bader charges likewise", "nearest_atoms": ["C1 | -0.47 1.15 0.40 | -0.11 0.14 0.10 | 0.45 0.00 | -0.30 -0.62", "O1 | -1.51 1.27 1.31 | -0.18 -0.18 0.15 | 0.20 0.00 | -1.21 -1.20", "In1 | 1.44 0.44 1.18 | -0.10 0.01 -0.02 | 0.05 0.00 | 1.70 1.63", "In2 | -0.93 0.38 -1.61 | 0.02 0.02 0.11 | 0.05 0.00 | 1.75 1.68", "In3 | 1.49 -2.35 -2.07 | -0.01 0.01 0.01 | 0.00 0.00 | 1.90 1.90", "In4 | -1.09 3.40 0.93 | 0.09 -0.05 -0.06 | 0.07 0.00 | 1.91 1.79", "In5 | -1.32 -2.07 1.14 | -0.01 -0.02 0.00 | 0.01 0.00 | 1.92 1.92", "O2 | -0.01 -1.08 -2.89 | 0.00 0.01 0.02 | 0.01 0.00 | -1.29 -1.29", "O3 | -2.25 -0.90 -0.44 | 0.00 -0.05 -0.01 | 0.03 0.00 | -1.29 -1.30", "O4 | 2.26 -3.23 -0.38 | 0.00 -0.02 -0.01 | 0.00 0.00 | -1.31 -1.31", "O5 | 0.03 -0.88 2.39 | -0.01 -0.04 0.01 | 0.02 0.00 | -1.30 -1.30", "O6 | 0.13 4.31 -0.53 | 0.05 0.12 -0.03 | 0.04 0.00 | -1.29 -1.31", "In6 | -3.67 0.21 0.87 | 0.04 -0.01 0.02 | 0.01 0.00 | 1.97 1.98", "In7 | -1.38 0.17 3.57 | -0.03 0.01 -0.06 | 0.01 0.00 | 1.97 1.98", "O7 | -2.75 -1.05 2.35 | -0.04 -0.12 0.01 | 0.01 0.00 | -1.29 -1.30", "In8 | -3.68 -2.27 3.87 | -0.01 -0.03 0.01 | 0.00 0.00 | 1.98 1.98"]}, "curves_in_HSE06": {"columns": "x | Q in u½Å | the cell's energy in eV above its own minimum, of C_O–v_O(+3) | of C_O–v_O(+2). Brackets mark a point that the curve leaves out, as one charge's electrons are changing their state there or before it, and a dash one that wasn't obtained.", "points": ["-2.07 | -6.93 | 2.609 | –", "-1.57 | -5.28 | 1.437 | –", "-1.05 | -3.54 | 0.612 | (1.627)", "-0.47 | -1.57 | 0.120 | (1.134)", "0.00 | 0.00 | 0.000 | 0.745", "0.25 | 0.84 | 0.039 | 0.492", "0.50 | 1.68 | 0.165 | 0.249", "0.75 | 2.52 | 0.399 | 0.069", "1.00 | 3.35 | 0.755 | 0.000", "1.37 | 4.58 | (1.406) | 0.180", "1.66 | 5.55 | – | 0.625", "1.95 | 6.55 | – | 1.421", "2.26 | 7.57 | – | 2.620"]}, "host_crystal": {"primitive_cell_Å": ["5.0785 5.0785 5.0785", "5.0785 -5.0785 -5.0785", "-5.0785 5.0785 -5.0785"], "supercell_matrix": [[-1, 1, 0], [-1, -1, -2], [-1, -2, -1]], "nearest_image_Å": 14.4, "means_over_directions_in_r²SCAN": {"optical_permittivity": 4.31, "static_permittivity": 10.5, "mean_longitudinal_optical_phonon_meV": 70}, "masses_of_one_band_and_valley_in_HSE06": {"electron": {"density_of_states": 0.22, "harmonic_mean": 0.22}, "hole": {"density_of_states": 5.0, "harmonic_mean": 4.4}}}, "notes_on_the_results": {"notes_with_values_in_HSE06_unless_they_name_another_method": ["This C_O–v_O(+3) lies 0.11 eV above the lowest that was found at that charge, and so is metastable. The level between the two charges' lowest states is at 1.92 eV from the valence band's edge.", "C_O–v_O(+3) is never the lowest charge (a negative U), by at least 0.33 eV: +4 and 0 are equal at 2.16 eV from the valence band's edge.", "C_O–v_O(+2) is never the lowest charge (a negative U), by at least 0.09 eV: +4 and 0 are equal at 2.16 eV from the valence band's edge.", "At the other charge's structure C_O–v_O(+2) has a lower electronic state than the one whose values are given: by 0.12 eV in HSE06 (net spin 0 μB), 0.13 eV in DD-r²SCAN (net spin 0 μB), 0.13 eV in HISS (net spin 0 μB) and 0.07 eV in r²SCAN (net spin 0 μB).", "In the search for starts this pair at +3 lay above its separated parts at every Fermi level, so there it isn't bound, and would last only while they can't move."]}, "run_times": ["HSE06 relaxation and search for lower electronic states in our DFT code, 4 runs (159 atoms): 24 to 29 s each on one H100.", "HSE06 in our DFT code: both charges' relaxations, the points of both curves, and the searches for lower electronic states (159 atoms): 228 s on one H100.", "HSE06 relaxation of the perfect supercell, and band edges in the primitive cell, in our DFT code (160 atoms): 18 s on one H200.", "HSE06 electron–phonon couplings with the band edges in our DFT code (159 atoms): 104 s on one H100.", "DD-r²SCAN in our DFT code: both charges' relaxations, the points of both curves, and the searches for lower electronic states (159 atoms): 286 s on one H100.", "DD-r²SCAN relaxation of the perfect supercell, and band edges in the primitive cell, in our DFT code (160 atoms): 17 s on one H100.", "HISS in our DFT code: both charges' relaxations, the points of both curves, and the searches for lower electronic states (159 atoms): 264 s on one H100.", "HISS relaxation of the perfect supercell, and band edges in the primitive cell, in our DFT code (160 atoms): 38 s on one H200.", "r²SCAN in our DFT code: both charges' relaxations, the points of both curves, and the searches for lower electronic states (159 atoms): 1,323 s on 32 vCPUs (AMD EPYC 9755).", "r²SCAN relaxation of the perfect supercell, and band edges in the primitive cell, in our DFT code (160 atoms): 28 s on 32 vCPUs (AMD EPYC)."]}